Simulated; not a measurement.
{"formula": "AcCoH6", "space_group": "R-3m", "property": "band gap", "method": {"name": "HSE06, without phonons or spin–orbit coupling, but for the values that name the coupling", "program": "dft", "known_error": "In our tests on eight compounds of Cr, Fe, Co or Ni without moments, HSE06's gap was always wider than the measured one, by 0.5 to 2.3 eV, about as much as it lay above plain r²SCAN's."}, "notes": ["If this gap lies between the filled and the empty d levels of Co, HSE06 may overstate it, since in pyrite it sets such levels over 1 eV farther apart than GW does (Zhang and Jiang, 2021, Front. Chem. 9, 747972).", "The change that spin–orbit coupling makes to the gap is from HSE06 made self-consistent with it.", "Coordinates of k are in the reciprocal axes of the conventional cell."], "values": {"band_gap_eV": 3.59, "gap_type": "direct", "valence_top_at": "zone-boundary point k = (0, 0.5, 1)", "conduction_bottom_at": "zone-boundary point k = (0, 0.5, 1)", "least_direct_gap_eV": 3.59, "band_gap_with_spin_orbit_eV": 3.53, "least_direct_gap_with_spin_orbit_eV": 3.53}, "structure": {"cell": {"a": 4.683, "c": 11.706}, "sites": [["Ac", "3a", 0, 0, 0], ["Co", "3b", 0, 0, 0.5], ["H", "18h", 0.1572, 0.8428, 0.4294]], "relaxed_in": "r²SCAN", "starting_structure": "a calculated one from the Alexandria database"}, "ground_state": {"method": "r²SCAN", "program": "dft", "energy_above_hull_meV_per_atom": 0, "band_gap_eV": 2.19, "band_gap_with_spin_orbit_eV": 2.19, "magnetic_order": "none"}, "run_times": {"this_property": ["HSE06 single point with band energies, 2 runs (8 atoms): 11 s (4×4×4 k-mesh, bands at 1 k-point) and 16 s (5×5×5 k-mesh, bands at 4 k-points) on 16 vCPUs (AMD EPYC).", "HSE06+SOC single point with band energies (8 atoms, 4×4×4 k-mesh, bands at 1 k-point): 2.0 min on 16 vCPUs (AMD EPYC).", "Together these used 40 vCPU-minutes."]}}